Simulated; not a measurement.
{"formula": "Sr13Al6Si8O", "space_group": "C2/m", "property": "Bader charges", "method": {"name": "r²SCAN, with Bader's analysis of the density", "program": "our DFT code", "known_error": "In our tests on over 100 crystals, our DFT code's and VASP's mean charges of an element differed by 0.01 e in the median, and by about 0.3 e at most, in perchlorates, where our DFT code's match a calculation with all the electrons."}, "notes": ["Sites are numbered by element in the order of the structure's list, and are given only where an element's atoms differ by 0.05 e or more.", "A Bader charge is not an oxidation state: in a salt it's usually smaller, and in an alloy it also counts how the atoms share the space.", "Our own script averages the atoms' charges, and gives any maximum of the density on a bond between two like atoms of a non-metal or metalloid to those atoms.", "Electrons between the atoms, as in an electride, count as an atom's unless the density has a maximum there."], "structure": {"cell": {"a": 22.861, "b": 4.833, "c": 17.538, "beta": 125.25}, "sites": [["Sr", "2a", 0, 0, 0], ["Sr", "4i", 0.3056, 0, 0.3523], ["Sr", "4i", 0.3061, 0, 0.1089], ["Sr", "4i", 0.3154, 0, 0.609], ["Sr", "4i", 0.3475, 0, 0.8843], ["Sr", "4i", 0.4974, 0, 0.1402], ["Sr", "4i", 0.4984, 0, 0.3797], ["Al", "4i", 0.0658, 0, 0.3092], ["Al", "4i", 0.0692, 0, 0.5523], ["Al", "4i", 0.0726, 0, 0.7948], ["Si", "4i", 0.13, 0, 0.2338], ["Si", "4i", 0.1325, 0, 0.965], ["Si", "4i", 0.1386, 0, 0.4834], ["Si", "4i", 0.1443, 0, 0.7282], ["O", "2b", 0, 0.5, 0]], "relaxed_in": "r²SCAN", "starting_structure": "a calculated one from the Materials Project"}, "values": {"mean_charges_e": {"Sr": 1.36, "Al": 0.49, "Si": -2.38, "O": -1.54}, "charges_of_unlike_sites_e": {"Sr1": 1.37, "Sr2": 1.35, "Sr3": 1.35, "Sr4": 1.33, "Sr5": 1.4, "Sr6": 1.35, "Sr7": 1.34, "Al1": 0.48, "Al2": 0.45, "Al3": 0.54}, "mean_basin_volumes_Å3": {"Sr": 21.5, "Al": 20.1, "Si": 46.8, "O": 16.7}}, "ground_state": {"method": "r²SCAN", "program": "our DFT code", "energy_above_hull_meV_per_atom": 5, "magnetic_order": "none"}, "run_times": {"this_property": ["Our DFT code, r²SCAN single point with Bader charges (28 atoms, 120 k-points): 29 s on 16 vCPUs (AMD EPYC)."]}}